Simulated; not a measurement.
{"subject": "Diffusion of one Os adatom on bare Si(100), with buckled dimers (p(2×2))", "series": ["Adatoms on bare Si(100), with buckled dimers (p(2×2)), in which the adatom changes", "Os adatoms on bare faces of compounds and semiconductors, in which the substrate changes"], "substrate": "The cell has H₁₆Si₅₆ and one adatom, in 10.87 × 10.87 Å at 90°, and is 24.7 Å high. The slab was cut from the bulk crystal, with 7 atomic layers and an H-capped back. The lowest 2 layers and their H are held. Its lattice constants are r²SCAN+rVV10's. The p(2×2) buckling stands in for the real face's closely related c(4×2). The clean slab was relaxed in each semilocal method, also from one random shake, which found nothing lower by over 0.02 eV.", "method": {"r²SCAN+rVV10": "Plane-wave PAW in the DFT code, with a cutoff of 570 eV (the middle of a smooth one), 2 × 2 k-points shifted off Γ, Gaussian smearing of 0.01 eV extrapolated to zero, and a dipole correction. Spin is collinear, with a free moment. Each site and saddle is converged to 0.03 eV/Å on DFT's own forces, and each saddle's DFT curvature along its path is negative or nearly zero, unless a doubt says otherwise. Forces had an SCF tolerance of 1e-6 eV an atom, which is looser than the default. Each energy had the default, and the program's search for lower electronic states.", "rev-vdW-DF2": "Converged in the same way in the same cell, with a cutoff of 510 eV. Its points began at r²SCAN+rVV10's, and it had no search of its own for other sites or paths.", "PBEsol": "Converged in the same way in the same cell, with a cutoff of 510 eV. Its points began at r²SCAN+rVV10's, and it had no search of its own for other sites or paths.", "HSE06+D3(BJ)": "Single points on r²SCAN+rVV10's structures, at 510 eV, with the search for lower electronic states. D3 has its published weights, under which its coefficients can jump along a path, so the barriers are HSE06's without it. Only each route's highest saddle was repeated.", "search": "The learned potential PET-MAD-S v1.6.0, corrected to this case's 390 r²SCAN+rVV10 points, proposed the structures. From 17 unlike places it found 35 sites and traced 80 paths between sites. Exchange with the surface's atoms isn't covered. Every energy here is DFT's, but which sites a saddle joins, and the stability of each point in other directions, rest on that corrected potential. Further rounds let routes stop at minima beneath the surface that lie above the lowest site, but DFT converged no lower route, so the sites and routes are the earlier rounds'.", "left_out": "The energies have no zero-point or thermal part, and no spin–orbit coupling. The cell is neutral, and the surface has no defects but those named."}, "known_errors": ["Against 87 measured barriers on flat faces, mostly of metals, r²SCAN+rVV10's median error is 26% (0.08 eV), more often too high than too low, which misses our mark of 20%. Between cases that share an adatom or a substrate and differ by over 0.1 eV, it has the right order in 169 of 186 pairs, with a mean error of 47% of the mean difference. The measurements have errors too, and those of different laboratories sometimes differ severalfold. Only 9 of them aren't on metals (Ge(001), Si(001), TiO2(110), graphene), and there the median error is 31% (0.09 eV), or 26% in PBEsol.", "Against 26 measured adsorption energies of metal atoms, nearly all on metals, r²SCAN+rVV10's median error is 26% (0.53 eV; always guessing the measured median gives 15%), and it binds too strongly in 21. That misses our mark of 10%.", "A harder search from other starts, begun on another potential, was made for 19 random cases of this sort (4 slower ones, on the less symmetric faces above all, had not ended, and may do worse). It changed 1 of 18 barriers by over 0.03 eV (+0.12 eV), and 3 more had a value in only one of the searches. Rearranged structures are only met by chance, and it met one over 0.1 eV below the usual search's lowest in 4 of those cases. In one its lowest site was 0.1 eV (3%) lower.", "Thicker or wider slabs of this sort weren't tried with an adatom."], "meanings": "An adsorption energy is from the clean slab and the free atom, and is negative where the atom binds. A barrier for hopping is the highest saddle on the lowest route that was found from the adatom's lowest site to a copy of it, less that site's energy. A structure counts as rearranged, and not as a site, if an atom of the slab has left its place, or if the adatom lies over 2 Å below where it would touch the slab from above (by covalent radii).", "doubts": ["Some of these results are doubtful; see the notes after them."], "energies_eV": {"barrier for hopping, in any other direction": {"r²SCAN+rVV10": 1.892, "PBEsol": 2.202, "HSE06": 1.71}, "adsorption energy": {"r²SCAN+rVV10": -6.598, "PBEsol": -7.758, "HSE06+D3(BJ)": -5.973}, "adsorption energy in the rearranged structure": {"r²SCAN+rVV10": -8.82}}, "not_found": ["rev-vdW-DF2 lacks a value where a point relaxed away to another place.", "r²SCAN+rVV10 has no barrier for hopping in the easiest direction, as it didn't converge on a saddle at the top of the path."], "agreement_between_methods": ["The adsorption energy spans 1.785 eV among these 3 methods, or 26% of their mean size.", "They agree on the sign of each energy that more than one of them gives."], "routes_in_r²SCAN+rVV10": {"barrier for hopping, in any other direction": "The route runs across the dimer rows. On the corrected potential the route has 18 moves, of 0.6, 0.6, 0.1, 0.3, 0.5, 3.1, 0.1, 0.9, 0.1, 0.7, 0.4, 0.1, 3.1, 0.5, 0.3, 0.1, 0.6 and 0.6 Å, and advances by (-5.5, 5.4) Å. A move of under 0.3 Å is the surface's own rearrangement, such as a dimer's flip."}, "sites_and_saddles_in_r²SCAN+rVV10": {"lowest site": {"nearest_neighbours_A": "4 Si at 2.30, 1 Si at 2.44, 1 Si at 2.61, 1 Si at 2.62", "height_over_the_clean_slab's_outermost_atom_A": -0.54, "most_displaced_atom_of_the_slab": "Si, by 0.51 Å", "adatom's_Bader_charge_e": -1.94, "adatom's_Hirshfeld_moment_muB": 0.0, "highest_filled_and_lowest_empty_level_at_the_sampled_k_points_from_the_vacuum_eV": {"r²SCAN+rVV10": [-5.3, -4.69], "HSE06+D3(BJ)": [-5.42, -4.51]}, "atoms_around_the_adatom_A": "Os 0.00 0.00 0.00; Si 2.13 0.80 0.30; Si -2.14 -0.80 0.30; Si 1.11 -1.71 -1.07; Si -1.11 1.71 -1.07; Si 0.00 0.00 -2.44; Si 0.31 2.49 0.72; Si -0.32 -2.49 0.73"}, "saddle of the hop in another direction": {"energy_over_the_lowest_site_eV": 1.892, "nearest_neighbours_A": "1 Si at 2.28, 1 Si at 2.31, 1 Si at 2.44", "height_over_the_clean_slab's_outermost_atom_A": 0.82, "most_displaced_atom_of_the_slab": "Si, by 0.36 Å", "adatom's_Hirshfeld_moment_muB": 1.46, "cell's_moment_muB": 2.0, "highest_filled_and_lowest_empty_level_at_the_sampled_k_points_from_the_vacuum_eV": {"r²SCAN+rVV10": [-4.9, -4.62], "HSE06+D3(BJ)": [-4.98, -4.46]}, "adatom's_rough_share_of_the_motion_along_the_path": 0.79, "atoms_around_the_adatom_A": "Os 0.00 0.00 0.00; Si -1.12 -1.69 -1.04; Si 1.53 1.04 -1.38; Si -0.40 0.23 -2.39; Si 3.07 -0.71 -0.78; Si 0.38 -3.35 -1.58; Si 2.31 -2.35 -2.31; Si 0.89 -1.14 -3.79"}, "other site 1": {"energy_over_the_lowest_site_eV": 1.13, "nearest_neighbours_A": "1 Si at 2.29, 1 Si at 2.34, 1 Si at 2.41, 1 Si at 2.42, 1 Si at 2.53", "height_over_the_clean_slab's_outermost_atom_A": -0.54, "most_displaced_atom_of_the_slab": "Si, by 0.91 Å, with its neighbours 1 Si at 2.35, 1 Si at 2.36, 1 Si at 2.37 Å", "adatom's_Hirshfeld_moment_muB": 0.3, "highest_filled_and_lowest_empty_level_at_the_sampled_k_points_from_the_vacuum_eV": {"r²SCAN+rVV10": [-5.0, -4.65]}, "atoms_around_the_adatom_A": "Os 0.00 0.00 0.00; Si -1.39 0.86 -1.61; Si -0.09 2.33 0.16; Si -2.39 -0.22 0.28; Si 0.33 -0.48 -2.35; Si 1.68 -1.84 -0.46; Si 0.86 -3.79 0.67; Si 1.71 3.51 -0.91; Si 1.81 0.85 -3.60; Si 3.91 -1.31 -0.02"}, "other site 2": {"energy_over_the_lowest_site_eV": 1.184, "nearest_neighbours_A": "1 Si at 2.23, 1 Si at 2.30, 2 Si at 2.42, 1 Si at 2.65", "height_over_the_clean_slab's_outermost_atom_A": -0.59, "most_displaced_atom_of_the_slab": "Si, by 1.01 Å, with its neighbours 1 Si at 2.41, 2 Si at 2.42, 1 Os at 2.42 Å", "adatom's_Hirshfeld_moment_muB": 0.02, "highest_filled_and_lowest_empty_level_at_the_sampled_k_points_from_the_vacuum_eV": {"r²SCAN+rVV10": [-4.81, -4.56]}, "atoms_around_the_adatom_A": "Os 0.00 0.00 0.00; Si -1.44 1.41 -0.97; Si 0.53 -0.53 -2.18; Si 0.23 2.35 0.51; Si -2.35 -0.24 0.54; Si 1.83 -1.84 -0.55; Si 3.68 -0.87 0.68; Si 0.87 -3.68 0.69; Si -0.89 -1.87 -3.51; Si 1.88 0.89 -3.52; Si -3.57 -1.78 -0.88; Si 1.78 3.57 -0.88"}, "other site 3": {"energy_over_the_lowest_site_eV": 1.274, "nearest_neighbours_A": "1 Si at 2.19, 2 Si at 2.26", "height_over_the_clean_slab's_outermost_atom_A": 0.29, "most_displaced_atom_of_the_slab": "Si, by 1.00 Å, with its neighbours 1 Si at 2.30, 2 Si at 2.38 Å", "adatom's_Hirshfeld_moment_muB": 0.0, "highest_filled_and_lowest_empty_level_at_the_sampled_k_points_from_the_vacuum_eV": {"r²SCAN+rVV10": [-5.02, -4.53]}, "atoms_around_the_adatom_A": "Os 0.00 0.00 0.00; Si 0.06 -0.04 -2.19; Si -0.30 -2.19 -0.45; Si 2.20 0.25 -0.44; Si -1.40 1.43 -3.21; Si 1.52 -1.50 -3.31; Si 2.81 2.40 -1.65; Si -2.42 -2.85 -1.63; Si 1.24 -3.91 -0.24; Si 3.97 -1.21 -0.30; Si 2.71 -2.69 -1.68"}, "rearranged structure": {"energy_over_the_lowest_site_eV": -2.223, "place": "beneath the surface", "nearest_neighbours_A": "1 Si at 2.28, 2 Si at 2.51, 2 Si at 2.58, 2 Si at 2.60, 1 Si at 2.65, 1 Si at 2.66", "height_over_the_clean_slab's_outermost_atom_A": -1.98, "most_displaced_atom_of_the_slab": "Si, by 1.12 Å, with its neighbours 2 Si at 2.36, 1 Si at 2.54, 1 Os at 2.65 Å", "adatom's_Hirshfeld_moment_muB": 0.0, "highest_filled_and_lowest_empty_level_at_the_sampled_k_points_from_the_vacuum_eV": {"r²SCAN+rVV10": [-4.75, -4.44]}, "atoms_around_the_adatom_A": "Os 0.00 0.00 0.00; Si 0.01 -0.01 -2.28; Si -1.73 -1.75 -0.46; Si 1.75 1.74 -0.46; Si 0.26 -2.47 0.70; Si 2.47 -0.25 0.70; Si -2.49 0.23 0.73; Si -0.23 2.49 0.73; Si 0.89 -0.89 2.34; Si -0.91 0.90 2.33; Si -1.37 1.37 -3.58; Si 1.38 -1.38 -3.58; Si 3.43 1.80 1.46; Si -1.78 -3.44 1.46; Si -3.46 -1.82 1.37; Si 1.81 3.48 1.37"}}, "clean_surface": {"band_edges_on_a_Γ_centred_2x2_mesh_from_the_vacuum_eV": {"r²SCAN+rVV10": [-5.36, -4.98], "HSE06+D3(BJ)": [-5.52, -4.79]}, "the_same_at_the_k_points_of_the_adatom's_runs,_which_can_miss_the_edges": {"r²SCAN+rVV10": [-5.35, -4.9], "HSE06+D3(BJ)": [-5.51, -4.7]}}, "free_atom": {"moment_muB": {"r²SCAN+rVV10": 4.0, "rev-vdW-DF2": 4.0, "PBEsol": 4.0, "HSE06+D3(BJ)": 4.0}}, "notes_on_the_results": {"doubts": ["The search in r²SCAN+rVV10 ended with a site or path that DFT hadn't converged and that might change a barrier.", "The search in r²SCAN+rVV10 stopped at its limit of paths or time, with rival routes untraced, so a barrier may be too high.", "In r²SCAN+rVV10 the routes are those of an earlier round of the search. The last round's corrected potential lost one of them, or put its site or top at a point that DFT hadn't converged, within 0.1 eV.", "The search met a structure in which the atom has gone beneath the surface, or displaced or reacted with its atoms, and which is 2.22 eV lower in r²SCAN+rVV10. So any barriers are those of a metastable adatom, and the barrier to that structure, which wasn't calculated, may be lower.", "In r²SCAN+rVV10 a path between sites that is lower than the hop leads down into a rearranged structure, on the corrected potential. It wasn't counted as a hop, so the atom may well sink or react before it hops, and no rates are given.", "At the lowest site the atom lies within the top layers, with six or more of their atoms around it, so it is no ordinary adatom.", "For the lowest site, saddle of the hop in another direction and clean slab, the program warned in HSE06+D3(BJ) that D3's coefficients switch near this geometry, which affects the adsorption energy.", "In r²SCAN+rVV10, rev-vdW-DF2 and HSE06+D3(BJ) the spin differs between a site and its saddle. The barrier assumes that it changes freely, and a crossing of the two states elsewhere on the path could lie higher."]}, "run_times": ["r²SCAN+rVV10 relaxation of a clean slab (72 atoms): 61 s on 16 vCPUs (AMD EPYC).", "search for sites and paths on the learned potential PET-MAD-S v1.6.0 (73 atoms): 1,793 s on 8 vCPUs (Intel Xeon).", "r²SCAN+rVV10 single points that steer the search in the DFT code, 97 runs (73 atoms): 11 to 37 s each on one H100.", "search for sites and paths on the learned potential PET-MAD-S v1.6.0, corrected to the DFT points so far, 16 runs (73 atoms): 1,287 to 20,012 s each on 16 vCPUs (AMD EPYC, Intel Xeon).", "r²SCAN+rVV10 points that settle a minimum, and its search for lower states, in the DFT code, 10 runs (73 atoms): 30 to 89 s each on one H100.", "r²SCAN+rVV10 points that settle a saddle, and its search for lower states, in the DFT code, 20 runs (73 atoms): 26 to 176 s each on one H100.", "r²SCAN+rVV10 single point of a clean slab, with the search for lower states, in the DFT code (72 atoms): 76 s on 16 vCPUs (AMD EPYC).", "r²SCAN+rVV10 states of a free atom in the DFT code (1 atoms): 363 s on 8 vCPUs (AMD EPYC).", "r²SCAN+rVV10 single point of a clean slab, for its band edges, in the DFT code (72 atoms): 7 s on one H100.", "r²SCAN+rVV10 single points for the adatom's vibrations in the DFT code, 2 runs (73 atoms): 26 to 27 s each on one H100.", "rev-vdW-DF2 relaxation of a clean slab, 2 runs (72 atoms): 26 to 85 s each on 16 vCPUs (AMD EPYC).", "rev-vdW-DF2 single point of a clean slab, with the search for lower states, in the DFT code (72 atoms): 47 s on 16 vCPUs (AMD EPYC).", "rev-vdW-DF2 states of a free atom in the DFT code (1 atoms): 53 s on 8 vCPUs (AMD EPYC).", "rev-vdW-DF2 points that settle a minimum, and its search for lower states, in the DFT code (73 atoms): 46 s on one H100.", "rev-vdW-DF2 points that settle a saddle, and its search for lower states, in the DFT code (73 atoms): 62 s on one H100.", "PBEsol relaxation of a clean slab, 2 runs (72 atoms): 13 to 61 s each on 16 vCPUs (AMD EPYC).", "PBEsol single point of a clean slab, with the search for lower states, in the DFT code (72 atoms): 36 s on 16 vCPUs (AMD EPYC).", "PBEsol states of a free atom in the DFT code (1 atoms): 35 s on 8 vCPUs (AMD EPYC).", "PBEsol points that settle a minimum, and its search for lower states, in the DFT code (73 atoms): 44 s on one H100.", "PBEsol points that settle a saddle, and its search for lower states, in the DFT code (73 atoms): 51 s on one H100.", "HSE06+D3(BJ) single point of a clean slab, with the search for lower states, in the DFT code (72 atoms): 26 s on one H100.", "HSE06+D3(BJ) states of a free atom in the DFT code (1 atoms): 298 s on 8 vCPUs (AMD EPYC 9755).", "HSE06+D3(BJ) single point of a clean slab, for its band edges, in the DFT code (72 atoms): 10 s on one H100.", "HSE06+D3(BJ) single points, with the search for lower states, in the DFT code (73 atoms): 53 s on one H100."]}